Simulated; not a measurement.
{"subject": "A step of wet etching: the Si–O bond of Si(OH)₂F–OSi(OH)₃, attacked in water by H₃O⁺ (hydrolysis), with 3 further water molecules", "context": "The cluster is a free molecule that stands for one site of SiO₂, with no lattice to hold it. The etchant is met in acid baths. Clusters and etchants are crossed systematically, so this needn't be a workable etch, and one step's rate isn't a film's etch rate.", "cluster_smiles": "O[Si](O)(O)[O:2][Si:1](O)(O)F", "etchant_smiles": "[OH3+:3]", "numbered_atoms": "1 is the centre, 2 leaves it, and 3 or an atom like it attacks. Protons on N, O, S and halogens are free to move, so the names are of the starting forms.", "total_charge": 1, "method": {"search": "A learned potential (OrbMol-v2), with a correction for the solvent that we fitted to DFT, searched at random for the complexes, intermediates and saddles, with protons passing directly or by way of the other molecules. It kept only paths on which the named etchant breaks the named bond, though a water may bind the centre too, and which leave the cluster's other bonds whole. So an attack by another of the molecules, on another bond or on a capping group may be faster. Most of that search ran on a quicker network that we taught to copy the potential, which then refined the lowest. All structures are closed shells, so no path by way of radicals, or of the solid's own electrons and holes, was searched.", "structures_and_vibrations": "B3LYP-D4 in PySCF, in a C-PCM continuum of water with SMD's radii (but at least 2 Å for metals), then converged the lowest candidates, followed each saddle downhill to both its ends by relaxations in short steps, and gave the vibrations, by differences of its forces. Its basis is def2-SVP on H to F, and def2-TZVP on heavier atoms without the main groups' f functions, with diffuse functions on N, chalcogens and halogens. Every structure, vibration and energy here is from DFT or beyond. ", "energies": "Final energies are single points by PySCF, in the def2-TZVPD basis with density fitting, in SMD's continuum of water at 25 °C, with SMD18's radii for Br and I and at least 2 Å for each metal. Elements past Kr have def2's scalar-relativistic core potentials, and there is no other relativity, no spin–orbit coupling and no counterpoise correction. The second continuum is C-PCM, with 1.2 times the van der Waals radii (1.32 Å for H, and at least 2.4 Å for metals) and no surface tensions. The values in a vacuum are on the same structures. There most ions with two or more negative charges don't bind their last electrons, which only the basis holds in. CCSD(T) is a composite estimate of its basis limit in a vacuum, with ωB97M-V's solvation energy added: Hartree–Fock in quadruple zeta, MP2's correlation extrapolated from triple and quadruple zeta (both by PySCF), and Psi4's DLPNO-CCSD(T) less its local MP2 in triple zeta, with its normal cut-offs, but for a tight one on pairs and looser ones on triples. The bases are jun-cc-pV(n+d)Z for H, B to F and Al to Cl, cc-pwCVnZ for the d block, and aug-cc-pwCVnZ less its highest diffuse shell for the heavier p block, with core potentials from Cu on. The d block's outer cores and the heavier p block's d shells are correlated, and other cores are frozen. On 14 small reactions of ours, the local approximation was 0.014 eV (0.6% of their mean size) from canonical CCSD(T) on average, and at most 0.04 eV (3%), and bound every complex a little too weakly.", "charges_and_bond_orders": "Charges, Wiberg's bond orders (both in intrinsic atomic orbitals) and frontier levels are ωB97M-V's in SMD. Atoms are numbered by their lines in that point's own structure, and angles are in degrees.", "free_energies": "A free energy adds to each method's energy the zero-point and thermal terms of a rigid rotor and harmonic oscillator, with Grimme's free-rotor entropy for soft modes, at 1 mol/L. Each state is the lowest arrangement that was found for it, with no symmetry number or entropy of conformers, so values are for one bond. Changes of conformer and of hydrogen bonds, the moves of protons away from an intermediate's centre or within the reactants' and products' complexes, and a metal's uptake of water are all taken to be fast.", "barriers_and_rates": "The barrier is the largest rise in free energy along the path, from the separate reactants, their complex, or any intermediate that is reached before that rise's top. B3LYP-D4, with estimated thermal terms, judges which minima off the path are so reached. But where such a minimum seemed deep enough to raise the barrier, and its way in lay within about 30 kJ/mol of that top, ωB97M-V at 25 °C settles it for all methods. Every method's barrier is along the path that is lowest by ωB97M-V, which needn't be its own lowest. Rates are Eyring's, with no tunnelling or recrossing. The continuum is that of pure water at 25 °C at every temperature, which is a rough stand-in for a hot or concentrated bath, and its own entropy is counted in the energy. Bringing molecules together costs a gas's entropy here, so a barrier from the separate reactants probably grows too fast with temperature, by roughly 15 kJ/mol in 100 K, and these rates give no reliable activation energy."}, "known_errors": "These calculations missed their check against measurements, in every method. On 31 measured rates of molecules in water, ωB97M-V's barriers are 13 kJ/mol (17%) off on average, which is over a hundredfold in rate. It orders 49 of 53 clearly different pairs of molecules' rates rightly, but its differences are about as far off as the measured ones are large. Against 19 etch rates of Si, Ge and their compounds, each taken as one site's barrier, it's 27 kJ/mol (30%) off, and orders only 16 of 21 clear pairs rightly, so it doesn't predict selectivities. Its 22 activation energies are 30 kJ/mol (51%) too low on average. No molecule tested an oxidation, fluoride's attack on Si, or any bond of Si or Ge but Si–O, and nothing tested HfO₂, ZrO₂, a low-k film or any III–V compound but AlN. For Si–O bonds, ωB97M-V's barriers are 13 kJ/mol (19%) too high on average for four methylsiloxanes with H₃O⁺ and OH⁻, but 30 (30%) too low against six etch rates of silica. H₃O⁺ has to stay beside the bond, and one of its own few waters attacks, so its barrier is probably higher than in a bath. Water's own path also runs in such a bath, so a barrier above water's doesn't mean that this etchant slows the step. In our own tests, three new searches in place of the one, with an earlier and less thorough way of following them up, moved 102 barriers by 4 kJ/mol (6%) on average, 13 of them by over 10, and by at most 26. Converging and vibrating the structures again in a triple-zeta basis on every atom moved 21 smaller cases' barriers by 1.2 kJ/mol (1.4%) on average, and by at most 4. The forces leave out the grid's response. Adding it, on a finer grid, moved 34 structures' free energies by 0.3 kJ/mol on average (0.4% of a typical barrier), and by at most 3.", "separate_reactants": {"about": "The zero of every level is the cluster alone at 1 mol/L, and the etchant together with its waters at 1 mol/L, each in the continuum.", "cluster": {"centre": "Si6", "centre's_charge": 2.04, "centre's_neighbours": [{"atoms": "Si6–O5", "group": "O(Si), which leaves", "length_ang": 1.609, "bond_order": 0.73, "charge": -1.03, "hydrogen_bonds_accepted": 0}, {"atoms": "Si6–O7", "group": "OH", "length_ang": 1.621, "bond_order": 0.78, "charge": -0.91, "hydrogen_bonds_accepted": 0, "angle_from_the_leaving_atom": 114}, {"atoms": "Si6–O8", "group": "OH", "length_ang": 1.618, "bond_order": 0.78, "charge": -0.91, "hydrogen_bonds_accepted": 0, "angle_from_the_leaving_atom": 109}, {"atoms": "Si6–F9", "group": "F", "length_ang": 1.608, "bond_order": 0.63, "charge": -0.58, "hydrogen_bonds_accepted": 0, "angle_from_the_leaving_atom": 106}], "highest_filled_eV": -11.588, "lowest_empty_eV": 0.46, "imaginary_modes_counted_as_real_per_cm": ["20i"]}, "etchant_with_its_waters": {"molecules": "H₃O⁺ + 3 H₂O", "highest_filled_eV": -12.24, "imaginary_modes_counted_as_real_per_cm": ["30i"]}}, "mechanism": "associative: the centre takes a new group, and the bond breaks afterwards", "lowest_path_found": [{"point": "the reactants' complex", "molecules": "Si₂H₅O₆F + H₃O⁺ + 3 H₂O", "energy_without_thermal_terms_by_ωB97M-V_kJ_per_mol": -55.4, "centre": "Si6", "centre's_charge": 2.02, "centre's_neighbours": [{"atoms": "Si6–O5", "group": "O(Si), which leaves", "length_ang": 1.607, "bond_order": 0.73, "charge": -1.02, "hydrogen_bonds_accepted": 0}, {"atoms": "Si6–O7", "group": "OH", "length_ang": 1.611, "bond_order": 0.81, "charge": -0.93, "hydrogen_bonds_accepted": 0, "angle_from_the_leaving_atom": 114}, {"atoms": "Si6–O8", "group": "OH", "length_ang": 1.634, "bond_order": 0.73, "charge": -0.88, "hydrogen_bonds_accepted": 1, "angle_from_the_leaving_atom": 105}, {"atoms": "Si6–F9", "group": "F", "length_ang": 1.604, "bond_order": 0.63, "charge": -0.58, "hydrogen_bonds_accepted": 0, "angle_from_the_leaving_atom": 109}]}, {"point": "saddle 1", "what": "Between the two ends of its descents, Si6–O11 forms.", "unstable_mode_per_cm": "137i", "that_mode_mostly_changes": ["Si6–O11"], "free_energy_at_25_C_kJ_per_mol": {"ωB97M-V": 63.6, "PBE0-D3(BJ)": 63.4, "r²SCAN-D4": 61.0, "LC-ωPBE-D3(BJ)": 68.5, "CCSD(T)": 70.0, "ωB97M-V in C-PCM": 69.2}, "energy_without_thermal_terms_by_ωB97M-V_kJ_per_mol": -23.0, "centre": "Si6", "centre's_charge": 1.97, "centre's_neighbours": [{"atoms": "Si6–O5", "group": "O(Si), which leaves", "length_ang": 1.622, "bond_order": 0.7, "charge": -1.02, "hydrogen_bonds_accepted": 0}, {"atoms": "Si6–O7", "group": "OH", "length_ang": 1.666, "bond_order": 0.68, "charge": -0.86, "hydrogen_bonds_accepted": 1, "angle_from_the_leaving_atom": 114}, {"atoms": "Si6–O8", "group": "OH", "length_ang": 1.634, "bond_order": 0.77, "charge": -0.9, "hydrogen_bonds_accepted": 0, "angle_from_the_leaving_atom": 119}, {"atoms": "Si6–F9", "group": "F", "length_ang": 1.646, "bond_order": 0.57, "charge": -0.62, "hydrogen_bonds_accepted": 0, "angle_from_the_leaving_atom": 99}, {"atoms": "Si6–O11", "group": "OH₂", "length_ang": 2.218, "bond_order": 0.24, "charge": -0.74, "hydrogen_bonds_accepted": 0, "angle_from_the_leaving_atom": 86}]}, {"point": "intermediate 1", "what": "an adduct", "molecules": "Si₂H₇O₇F + H₃O⁺ + 2 H₂O", "free_energy_at_25_C_kJ_per_mol": {"ωB97M-V": 57.0, "PBE0-D3(BJ)": 55.2, "r²SCAN-D4": 52.1, "LC-ωPBE-D3(BJ)": 59.8, "CCSD(T)": 65.1, "ωB97M-V in C-PCM": 65.0}, "energy_without_thermal_terms_by_ωB97M-V_kJ_per_mol": -36.3, "centre": "Si6", "centre's_charge": 1.95, "centre's_neighbours": [{"atoms": "Si6–O5", "group": "O(Si), which leaves", "length_ang": 1.638, "bond_order": 0.68, "charge": -1.02, "hydrogen_bonds_accepted": 0}, {"atoms": "Si6–O7", "group": "OH", "length_ang": 1.649, "bond_order": 0.75, "charge": -0.91, "hydrogen_bonds_accepted": 0, "angle_from_the_leaving_atom": 121}, {"atoms": "Si6–O8", "group": "OH₂", "length_ang": 1.957, "bond_order": 0.35, "charge": -0.69, "hydrogen_bonds_accepted": 0, "angle_from_the_leaving_atom": 85}, {"atoms": "Si6–F9", "group": "F", "length_ang": 1.68, "bond_order": 0.54, "charge": -0.63, "hydrogen_bonds_accepted": 0, "angle_from_the_leaving_atom": 96}, {"atoms": "Si6–O10", "group": "OH", "length_ang": 1.681, "bond_order": 0.66, "charge": -0.86, "hydrogen_bonds_accepted": 1, "angle_from_the_leaving_atom": 116}]}, {"point": "saddle 2", "what": "Between the two ends of its descents, H26 moves from O7 to O13.", "unstable_mode_per_cm": "396i", "that_mode_mostly_changes": ["O13–H26", "O7–H26"], "free_energy_at_25_C_kJ_per_mol": {"ωB97M-V": 70.2, "PBE0-D3(BJ)": 62.5, "r²SCAN-D4": 55.6, "LC-ωPBE-D3(BJ)": 66.9, "CCSD(T)": 81.2, "ωB97M-V in C-PCM": 70.8}, "energy_without_thermal_terms_by_ωB97M-V_kJ_per_mol": -7.8, "note": "By ωB97M-V, with the thermal terms, it lies under a neighbouring minimum, and so is no barrier from that side.", "centre": "Si6", "centre's_charge": 1.95, "centre's_neighbours": [{"atoms": "Si6–O5", "group": "O(Si), which leaves", "length_ang": 1.71, "bond_order": 0.57, "charge": -1.04, "hydrogen_bonds_accepted": 0}, {"atoms": "Si6–O7", "group": "OH₂", "length_ang": 1.733, "bond_order": 0.56, "charge": -0.75, "hydrogen_bonds_accepted": 0, "angle_from_the_leaving_atom": 89}, {"atoms": "Si6–O8", "group": "OH", "length_ang": 1.673, "bond_order": 0.7, "charge": -0.89, "hydrogen_bonds_accepted": 1, "angle_from_the_leaving_atom": 92}, {"atoms": "Si6–F9", "group": "F", "length_ang": 1.714, "bond_order": 0.5, "charge": -0.65, "hydrogen_bonds_accepted": 0, "angle_from_the_leaving_atom": 175}, {"atoms": "Si6–O11", "group": "OH", "length_ang": 1.689, "bond_order": 0.65, "charge": -0.84, "hydrogen_bonds_accepted": 1, "angle_from_the_leaving_atom": 90}], "other_changing_bonds": [{"atoms": "O7–H26", "length_ang": 1.185, "bond_order": 0.43}, {"atoms": "O13–H26", "length_ang": 1.227, "bond_order": 0.4}]}, {"point": "intermediate 2", "what": "an adduct", "molecules": "Si₂H₆O₇F⁻ + 2 H₃O⁺ + H₂O", "free_energy_at_25_C_kJ_per_mol": {"ωB97M-V": 80.8, "PBE0-D3(BJ)": 73.1, "r²SCAN-D4": 68.7, "LC-ωPBE-D3(BJ)": 78.7, "CCSD(T)": 90.2, "ωB97M-V in C-PCM": 85.6}, "energy_without_thermal_terms_by_ωB97M-V_kJ_per_mol": -10.7, "centre": "Si6", "centre's_charge": 1.94, "centre's_neighbours": [{"atoms": "Si6–O5", "group": "O(Si), which leaves", "length_ang": 1.723, "bond_order": 0.55, "charge": -1.04, "hydrogen_bonds_accepted": 0}, {"atoms": "Si6–O7", "group": "OH", "length_ang": 1.705, "bond_order": 0.62, "charge": -0.84, "hydrogen_bonds_accepted": 1, "angle_from_the_leaving_atom": 90}, {"atoms": "Si6–O8", "group": "OH", "length_ang": 1.669, "bond_order": 0.72, "charge": -0.92, "hydrogen_bonds_accepted": 0, "angle_from_the_leaving_atom": 94}, {"atoms": "Si6–F9", "group": "F", "length_ang": 1.718, "bond_order": 0.49, "charge": -0.66, "hydrogen_bonds_accepted": 0, "angle_from_the_leaving_atom": 178}, {"atoms": "Si6–O11", "group": "OH", "length_ang": 1.705, "bond_order": 0.62, "charge": -0.84, "hydrogen_bonds_accepted": 1, "angle_from_the_leaving_atom": 90}]}, {"point": "saddle 3", "what": "Between the two ends of its descents, H25 moves from O11 to O5.", "unstable_mode_per_cm": "497i", "that_mode_mostly_changes": ["O11–H25", "O5–H25"], "free_energy_at_25_C_kJ_per_mol": {"ωB97M-V": 78.9, "PBE0-D3(BJ)": 74.5, "r²SCAN-D4": 67.8, "LC-ωPBE-D3(BJ)": 78.3, "CCSD(T)": 91.0, "ωB97M-V in C-PCM": 83.5}, "energy_without_thermal_terms_by_ωB97M-V_kJ_per_mol": -5.0, "note": "By ωB97M-V, with the thermal terms, it lies under a neighbouring minimum, and so is no barrier from that side.", "centre": "Si6", "centre's_charge": 1.93, "centre's_neighbours": [{"atoms": "Si6–O5", "group": "OH(Si), which leaves", "length_ang": 1.86, "bond_order": 0.41, "charge": -0.92, "hydrogen_bonds_accepted": 0}, {"atoms": "Si6–O7", "group": "OH", "length_ang": 1.666, "bond_order": 0.7, "charge": -0.89, "hydrogen_bonds_accepted": 1, "angle_from_the_leaving_atom": 88}, {"atoms": "Si6–O8", "group": "OH", "length_ang": 1.69, "bond_order": 0.64, "charge": -0.84, "hydrogen_bonds_accepted": 1, "angle_from_the_leaving_atom": 87}, {"atoms": "Si6–F9", "group": "F", "length_ang": 1.701, "bond_order": 0.52, "charge": -0.64, "hydrogen_bonds_accepted": 0, "angle_from_the_leaving_atom": 178}, {"atoms": "Si6–O10", "group": "OH", "length_ang": 1.659, "bond_order": 0.73, "charge": -0.92, "hydrogen_bonds_accepted": 0, "angle_from_the_leaving_atom": 87}], "other_changing_bonds": [{"atoms": "O5–H25", "length_ang": 1.188, "bond_order": 0.43}, {"atoms": "O11–H25", "length_ang": 1.231, "bond_order": 0.4}]}, {"point": "intermediate 3", "what": "an adduct", "molecules": "Si₂H₇O₇F + H₃O⁺ + 2 H₂O", "free_energy_at_25_C_kJ_per_mol": {"ωB97M-V": 77.6, "PBE0-D3(BJ)": 75.6, "r²SCAN-D4": 70.3, "LC-ωPBE-D3(BJ)": 79.0, "CCSD(T)": 88.1, "ωB97M-V in C-PCM": 79.6}, "energy_without_thermal_terms_by_ωB97M-V_kJ_per_mol": -8.5, "centre": "Si6", "centre's_charge": 1.94, "centre's_neighbours": [{"atoms": "Si6–O5", "group": "OH(Si), which leaves", "length_ang": 1.914, "bond_order": 0.36, "charge": -0.87, "hydrogen_bonds_accepted": 0}, {"atoms": "Si6–O7", "group": "OH", "length_ang": 1.66, "bond_order": 0.7, "charge": -0.89, "hydrogen_bonds_accepted": 1, "angle_from_the_leaving_atom": 86}, {"atoms": "Si6–O8", "group": "OH", "length_ang": 1.683, "bond_order": 0.66, "charge": -0.85, "hydrogen_bonds_accepted": 1, "angle_from_the_leaving_atom": 86}, {"atoms": "Si6–F9", "group": "F", "length_ang": 1.688, "bond_order": 0.53, "charge": -0.63, "hydrogen_bonds_accepted": 0, "angle_from_the_leaving_atom": 179}, {"atoms": "Si6–O10", "group": "OH", "length_ang": 1.654, "bond_order": 0.73, "charge": -0.91, "hydrogen_bonds_accepted": 0, "angle_from_the_leaving_atom": 86}]}, {"point": "saddle 4", "what": "Between the two ends of its descents, Si6–O5 breaks.", "unstable_mode_per_cm": "88i", "that_mode_mostly_changes": ["O5–Si6"], "free_energy_at_25_C_kJ_per_mol": {"ωB97M-V": 74.2, "PBE0-D3(BJ)": 73.7, "r²SCAN-D4": 69.6, "LC-ωPBE-D3(BJ)": 77.7, "CCSD(T)": 83.7, "ωB97M-V in C-PCM": 75.0}, "energy_without_thermal_terms_by_ωB97M-V_kJ_per_mol": -7.2, "note": "By ωB97M-V, with the thermal terms, it lies under a neighbouring minimum, and so is no barrier from that side.", "centre": "Si6", "centre's_charge": 1.96, "centre's_neighbours": [{"atoms": "Si6–O5", "group": "OH(Si), which leaves", "length_ang": 2.169, "bond_order": 0.23, "charge": -0.87, "hydrogen_bonds_accepted": 0}, {"atoms": "Si6–O7", "group": "OH", "length_ang": 1.636, "bond_order": 0.76, "charge": -0.9, "hydrogen_bonds_accepted": 0, "angle_from_the_leaving_atom": 85}, {"atoms": "Si6–O8", "group": "OH", "length_ang": 1.647, "bond_order": 0.72, "charge": -0.89, "hydrogen_bonds_accepted": 1, "angle_from_the_leaving_atom": 81}, {"atoms": "Si6–F9", "group": "F", "length_ang": 1.648, "bond_order": 0.57, "charge": -0.62, "hydrogen_bonds_accepted": 0, "angle_from_the_leaving_atom": 179}, {"atoms": "Si6–O11", "group": "OH", "length_ang": 1.666, "bond_order": 0.68, "charge": -0.86, "hydrogen_bonds_accepted": 1, "angle_from_the_leaving_atom": 82}]}, {"point": "the products' complex", "molecules": "SiH₄O₄ + SiH₃O₃F + H₃O⁺ + 2 H₂O", "energy_without_thermal_terms_by_ωB97M-V_kJ_per_mol": -34.5, "centre": "Si6", "centre's_charge": 2.02, "centre's_neighbours": [{"atoms": "Si6–O5", "group": "OH(Si), which leaves", "length_ang": 3.544, "bond_order": 0, "charge": -0.89, "hydrogen_bonds_accepted": 1}, {"atoms": "Si6–O7", "group": "OH", "length_ang": 1.626, "bond_order": 0.76, "charge": -0.91, "hydrogen_bonds_accepted": 1}, {"atoms": "Si6–O8", "group": "OH", "length_ang": 1.642, "bond_order": 0.71, "charge": -0.88, "hydrogen_bonds_accepted": 1}, {"atoms": "Si6–F9", "group": "F", "length_ang": 1.602, "bond_order": 0.64, "charge": -0.58, "hydrogen_bonds_accepted": 0}, {"atoms": "Si6–O11", "group": "OH", "length_ang": 1.61, "bond_order": 0.81, "charge": -0.93, "hydrogen_bonds_accepted": 0}]}], "barrier": {"range_over_the_methods_kJ_per_mol": 20.7, "that_range_as_percent_of_ωB97M-V's_barrier": 26, "by_ωB97M-V_it_runs": "from the separate reactants to intermediate 2", "its_parts_by_ωB97M-V_kJ_per_mol": {"energy_in_a_vacuum": 15.0, "the_continuum": -25.7, "zero_point_energy": 23.3, "thermal_enthalpy": -10.8}, "the_same_rise_by_the_structures'_B3LYP-D4_kJ_per_mol": 69.6}, "rates": [{"celsius": 25, "barrier_by_ωB97M-V_kJ_per_mol": 80.8, "log10_of_the_rate_per_second_with_1_mol_per_L_of_etchant": {"ωB97M-V": -1.4, "PBE0-D3(BJ)": -0.5, "r²SCAN-D4": 0.5, "LC-ωPBE-D3(BJ)": -1.0, "CCSD(T)": -3.2, "ωB97M-V in C-PCM": -2.2}, "log10_of_the_dilute_rate_constant_from_the_separate_reactants_by_ωB97M-V_L_per_mol_s": -1.4}, {"celsius": 80, "barrier_by_ωB97M-V_kJ_per_mol": 94.5, "log10_of_the_rate_per_second_with_1_mol_per_L_of_etchant": {"ωB97M-V": -1.1, "PBE0-D3(BJ)": -0.3, "r²SCAN-D4": 0.5, "LC-ωPBE-D3(BJ)": -0.8, "CCSD(T)": -2.7, "ωB97M-V in C-PCM": -1.8}}, {"celsius": 160, "barrier_by_ωB97M-V_kJ_per_mol": 114.4, "log10_of_the_rate_per_second_with_1_mol_per_L_of_etchant": {"ωB97M-V": -0.8, "PBE0-D3(BJ)": -0.1, "r²SCAN-D4": 0.6, "LC-ωPBE-D3(BJ)": -0.6, "CCSD(T)": -2.1, "ωB97M-V in C-PCM": -1.4}}], "another_path": {"mechanism": "associative: the centre takes a new group, and the bond breaks afterwards", "points": ["the reactants' complex", "saddle 1", "intermediate 1", "saddle 2", "intermediate 2", "saddle 3", "intermediate 3", {"point": "saddle 5", "what": "Between the two ends of its descents, H26 moves from O10 to O13.", "unstable_mode_per_cm": "371i", "that_mode_mostly_changes": ["O13–H26", "O10–H26"], "free_energy_at_25_C_kJ_per_mol": {"ωB97M-V": 77.9, "PBE0-D3(BJ)": 76.4, "r²SCAN-D4": 69.0, "LC-ωPBE-D3(BJ)": 77.2, "CCSD(T)": 88.3, "ωB97M-V in C-PCM": 77.2}, "energy_without_thermal_terms_by_ωB97M-V_kJ_per_mol": 12.4, "note": "By ωB97M-V, with the thermal terms, it lies under a neighbouring minimum, and so is no barrier from that side.", "centre": "Si6", "centre's_charge": 1.95, "centre's_neighbours": [{"atoms": "Si6–O5", "group": "OH(Si), which leaves", "length_ang": 1.93, "bond_order": 0.36, "charge": -0.86, "hydrogen_bonds_accepted": 0}, {"atoms": "Si6–O7", "group": "OH", "length_ang": 1.65, "bond_order": 0.74, "charge": -0.91, "hydrogen_bonds_accepted": 0, "angle_from_the_leaving_atom": 85}, {"atoms": "Si6–O8", "group": "OH", "length_ang": 1.657, "bond_order": 0.71, "charge": -0.89, "hydrogen_bonds_accepted": 1, "angle_from_the_leaving_atom": 85}, {"atoms": "Si6–F9", "group": "F", "length_ang": 1.678, "bond_order": 0.54, "charge": -0.63, "hydrogen_bonds_accepted": 0, "angle_from_the_leaving_atom": 179}, {"atoms": "Si6–O13", "group": "OH", "length_ang": 1.688, "bond_order": 0.63, "charge": -0.8, "hydrogen_bonds_accepted": 1, "angle_from_the_leaving_atom": 86}], "other_changing_bonds": [{"atoms": "O10–H26", "length_ang": 1.182, "bond_order": 0.44}, {"atoms": "O13–H26", "length_ang": 1.231, "bond_order": 0.39}], "other_imaginary_modes_counted_as_real_per_cm": ["58i", "12i"]}, {"point": "intermediate 4", "what": "an adduct", "molecules": "Si₂H₈O₇F⁺ + 3 H₂O", "free_energy_at_25_C_kJ_per_mol": {"ωB97M-V": 79.0, "PBE0-D3(BJ)": 80.1, "r²SCAN-D4": 73.9, "LC-ωPBE-D3(BJ)": 79.3, "CCSD(T)": 86.8, "ωB97M-V in C-PCM": 80.0}, "energy_without_thermal_terms_by_ωB97M-V_kJ_per_mol": 5.4, "centre": "Si6", "centre's_charge": 1.96, "centre's_neighbours": [{"atoms": "Si6–O5", "group": "OH(Si), which leaves", "length_ang": 1.872, "bond_order": 0.4, "charge": -0.86, "hydrogen_bonds_accepted": 0}, {"atoms": "Si6–O7", "group": "OH", "length_ang": 1.651, "bond_order": 0.72, "charge": -0.89, "hydrogen_bonds_accepted": 0, "angle_from_the_leaving_atom": 87}, {"atoms": "Si6–O8", "group": "OH", "length_ang": 1.647, "bond_order": 0.75, "charge": -0.91, "hydrogen_bonds_accepted": 0, "angle_from_the_leaving_atom": 87}, {"atoms": "Si6–F9", "group": "F", "length_ang": 1.674, "bond_order": 0.54, "charge": -0.63, "hydrogen_bonds_accepted": 0, "angle_from_the_leaving_atom": 176}, {"atoms": "Si6–O13", "group": "OH₂", "length_ang": 1.724, "bond_order": 0.56, "charge": -0.72, "hydrogen_bonds_accepted": 0, "angle_from_the_leaving_atom": 86}], "imaginary_modes_counted_as_real_per_cm": ["34i"]}, {"point": "saddle 6", "what": "Between the two ends of its descents, Si6–O5 breaks and H26 moves from O13 to O10.", "unstable_mode_per_cm": "448i", "that_mode_mostly_changes": ["O13–H26", "O10–H26"], "free_energy_at_25_C_kJ_per_mol": {"ωB97M-V": 78.0, "PBE0-D3(BJ)": 75.6, "r²SCAN-D4": 68.7, "LC-ωPBE-D3(BJ)": 77.1, "CCSD(T)": 88.1, "ωB97M-V in C-PCM": 80.3}, "energy_without_thermal_terms_by_ωB97M-V_kJ_per_mol": 13.0, "note": "By ωB97M-V, with the thermal terms, it lies under a neighbouring minimum, and so is no barrier from that side.", "centre": "Si6", "centre's_charge": 1.95, "centre's_neighbours": [{"atoms": "Si6–O5", "group": "OH(Si), which leaves", "length_ang": 2.004, "bond_order": 0.32, "charge": -0.87, "hydrogen_bonds_accepted": 0}, {"atoms": "Si6–O7", "group": "OH", "length_ang": 1.642, "bond_order": 0.76, "charge": -0.9, "hydrogen_bonds_accepted": 0, "angle_from_the_leaving_atom": 88}, {"atoms": "Si6–O8", "group": "OH", "length_ang": 1.653, "bond_order": 0.71, "charge": -0.89, "hydrogen_bonds_accepted": 1, "angle_from_the_leaving_atom": 85}, {"atoms": "Si6–F9", "group": "F", "length_ang": 1.66, "bond_order": 0.55, "charge": -0.62, "hydrogen_bonds_accepted": 0, "angle_from_the_leaving_atom": 178}, {"atoms": "Si6–O13", "group": "OH", "length_ang": 1.686, "bond_order": 0.63, "charge": -0.79, "hydrogen_bonds_accepted": 1, "angle_from_the_leaving_atom": 84}], "other_changing_bonds": [{"atoms": "O10–H26", "length_ang": 1.203, "bond_order": 0.42}, {"atoms": "O13–H26", "length_ang": 1.21, "bond_order": 0.41}]}, "the products' complex"], "barrier_at_25_C_kJ_per_mol": {"ωB97M-V": 80.8, "PBE0-D3(BJ)": 80.1, "r²SCAN-D4": 73.9, "LC-ωPBE-D3(BJ)": 79.3, "CCSD(T)": 91.0, "ωB97M-V in C-PCM": 85.6}}, "net_reaction": {"about": "That bond's reaction with the neutral reagent, between separate molecules in the continuum with no explicit water, each at 1 mol/L but for water, which is pure. Against eight measured equilibria, ωB97M-V's net reactions are 28 kJ/mol (109%) too favourable for the four in which HF replaces a borate's OH, and 6 (47%) off on average for the rest.", "smiles": "O + O[Si](O)(O)O[Si](O)(O)F >> O[Si](O)(O)F + O[Si](O)(O)O", "free_energy_at_25_C_kJ_per_mol": {"ωB97M-V": 1.9, "PBE0-D3(BJ)": 2.2, "r²SCAN-D4": 1.5, "LC-ωPBE-D3(BJ)": 3.6, "CCSD(T)": 3.9, "ωB97M-V in C-PCM": 2.9}, "energy_without_thermal_terms_by_ωB97M-V_kJ_per_mol": 19.5}, "other_saddles_or_held_points": {"about": "These are the structures' own B3LYP-D4 energies, with no thermal terms, above the reactants' complex. None is on the paths above.", "list": [{"between": ["the products' complex", "intermediate 2"], "is_a_saddle": true, "energy_kJ_per_mol": 77.5, "changing_bonds_ang": ["O–Si 1.93", "O–H 1.19", "O–H 1.23"]}, {"between": ["the products' complex", "intermediate 1"], "is_a_saddle": true, "energy_kJ_per_mol": 93.0, "changing_bonds_ang": ["O–Si 1.87", "O–H 1.33", "O–H 1.80", "O–H 1.11"]}]}, "starts_in_the_search": 10217, "series": ["Si–OSi(OH)₃, with OH or F on the centre, in which what changes is the number of F groups on the centre", "M(OH)₂F–OM(OH)₃, in which what changes is the element M", "Si(OH)₂F–OSi(OH)₃ with each etchant"], "structures_ang": {"the separate cluster": ["O -1.373 -2.008 1.056", "Si -1.193 -0.834 -0.059", "O -0.459 -1.336 -1.431", "O -2.723 -0.322 -0.278", "O -0.245 0.373 0.488", "Si 1.176 1.127 0.499", "O 1.483 1.993 -0.837", "O 2.341 0.025 0.709", "F 1.125 2.130 1.755", "H -0.593 -2.498 1.358", "H -0.848 -2.066 -1.935", "H -2.898 0.391 -0.910", "H 0.929 2.752 -1.075", "H 3.277 0.275 0.660"], "the reactants' complex": ["O -1.923 -0.019 2.006", "Si -2.035 -0.507 0.471", "O -2.019 0.748 -0.604", "O -3.416 -1.363 0.410", "O -0.766 -1.397 -0.020", "Si 0.655 -2.128 0.145", "O 1.710 -1.320 1.055", "O 1.159 -2.433 -1.380", "F 0.445 -3.533 0.890", "O 0.309 1.535 -1.541", "O 0.981 -0.295 -3.159", "O 1.676 1.329 0.645", "O -0.109 1.909 2.601", "H -1.269 0.685 2.250", "H -2.714 1.425 -0.556", "H -3.657 -1.823 -0.409", "H 1.802 -0.339 0.917", "H 1.093 -1.108 -2.615", "H -0.496 2.799 2.574", "H 2.493 1.848 0.707", "H -0.616 1.285 -1.233", "H 0.617 0.802 -2.212", "H 1.842 -0.141 -3.581", "H 0.256 1.819 3.496", "H 0.902 1.487 -0.712", "H 1.086 1.636 1.382", "H 1.994 -2.904 -1.526"], "saddle 1": ["O -1.357 -1.758 0.640", "Si 0.191 -1.780 1.226", "O 0.517 -3.348 1.531", "O 0.367 -0.934 2.598", "O 1.103 -1.168 0.046", "Si 1.550 -0.413 -1.318", "O 0.326 -0.222 -2.432", "O 2.851 0.575 -1.283", "F 2.324 -1.658 -2.066", "O -2.100 -0.487 -1.507", "O 0.557 1.379 -0.468", "O -2.232 1.952 -0.716", "O 0.987 1.677 2.230", "H -2.072 -2.134 1.177", "H -0.396 1.560 -0.608", "H 0.576 0.032 2.533", "H 0.437 -0.742 -3.246", "H 2.697 1.482 -0.981", "H -1.912 -1.019 -0.664", "H -2.299 0.466 -1.202", "H 0.424 2.331 2.675", "H 1.291 -3.573 2.070", "H 0.716 1.530 0.495", "H -1.198 -0.413 -1.967", "H -2.700 2.142 0.113", "H -2.544 2.614 -1.355", "H 1.896 1.909 2.480"], "intermediate 1": ["O 0.974 1.836 -1.373", "Si 0.969 0.261 -1.763", "O 1.193 0.261 -3.380", "O 2.143 -0.579 -0.961", "O -0.378 -0.527 -1.347", "Si -1.891 -0.497 -0.720", "O -3.062 -1.521 -1.267", "O -1.312 -2.054 0.315", "F -2.429 0.830 -1.597", "O -2.058 0.274 0.764", "O 1.263 2.502 1.286", "O 1.145 -1.658 1.328", "O 0.028 0.452 2.300", "H 1.082 2.100 -0.429", "H 1.120 -0.575 -3.864", "H 3.067 -0.301 -1.049", "H -3.704 -1.108 -1.863", "H -1.929 -2.394 0.984", "H -0.833 0.399 1.758", "H 1.683 -1.371 0.549", "H -2.464 1.154 0.710", "H 2.192 2.589 1.557", "H 0.845 3.348 1.520", "H 0.533 1.266 1.957", "H 1.668 -2.306 1.826", "H 0.562 -0.373 2.027", "H -0.407 -2.007 0.734"], "saddle 2": ["O 1.610 1.799 -1.097", "Si 1.182 1.278 0.408", "O 0.827 2.505 1.429", "O 2.485 0.461 0.999", "O -0.085 0.330 0.171", "Si -1.778 0.266 0.399", "O -1.986 0.594 -1.290", "O -1.752 1.534 1.490", "F -3.487 0.165 0.497", "O 2.473 -2.262 0.589", "O -1.657 -1.345 0.892", "O 0.120 -3.013 0.244", "O -0.263 1.152 -2.882", "H 2.430 2.293 -1.247", "H -0.125 2.491 1.674", "H 2.698 0.563 1.940", "H -2.889 0.652 -1.643", "H -2.616 1.816 1.825", "H 2.529 -1.289 0.753", "H 0.011 -3.196 -0.706", "H 1.111 -2.665 0.402", "H -2.499 -1.788 1.078", "H 0.003 0.367 -3.390", "H -0.584 -2.295 0.513", "H 2.855 -2.685 1.376", "H -1.143 0.847 -2.084", "H 0.531 1.425 -2.342"], "intermediate 2": ["O 2.400 -0.230 0.398", "Si 1.349 0.808 1.150", "O 0.570 0.003 2.372", "O 2.125 2.129 1.711", "O 0.253 1.201 0.094", "Si -0.930 1.639 -1.079", "O -0.149 0.647 -2.225", "O -0.591 3.270 -0.974", "F -2.127 2.005 -2.255", "O -0.713 -2.859 -0.278", "O -2.138 0.928 -0.109", "O 1.105 -1.415 -1.555", "O -1.639 -1.019 1.385", "H 3.179 -0.585 0.854", "H 1.058 -0.396 3.109", "H 2.810 2.049 2.392", "H -0.586 0.605 -3.089", "H 0.109 3.476 -0.340", "H -0.335 -3.630 0.178", "H -1.398 -3.219 -0.868", "H -1.330 -1.766 0.781", "H -3.029 0.947 -0.490", "H 0.579 -0.565 -1.885", "H 1.721 -1.080 -0.833", "H 0.433 -2.017 -1.105", "H -0.827 -0.714 1.896", "H -1.897 -0.212 0.763"], "saddle 3": ["O 2.615 0.876 0.987", "Si 1.922 -0.329 0.146", "O 2.757 -1.706 0.357", "O 1.839 0.172 -1.420", "O 0.339 -0.506 0.580", "Si -0.908 -1.845 0.247", "O 0.347 -2.771 -0.339", "O -1.669 -0.751 -0.793", "F -2.071 -3.040 -0.087", "O -1.275 -1.782 1.864", "O -0.604 1.403 1.725", "O -0.791 3.154 -0.315", "O -0.536 1.163 -1.991", "H 2.865 0.740 1.914", "H 2.209 -2.487 0.131", "H 2.642 0.342 -1.937", "H 0.094 -3.642 -0.677", "H -2.471 -1.089 -1.220", "H -1.602 3.683 -0.407", "H -2.005 -2.363 2.125", "H -1.062 0.397 -1.526", "H -0.741 2.111 1.037", "H -1.477 1.199 2.101", "H -0.059 3.794 -0.333", "H -0.142 0.415 1.156", "H -0.641 1.983 -1.402", "H 0.425 0.880 -1.922"], "intermediate 3": ["O 2.642 0.850 1.022", "Si 1.950 -0.339 0.165", "O 2.754 -1.731 0.372", "O 1.853 0.173 -1.392", "O 0.353 -0.512 0.599", "Si -0.936 -1.880 0.241", "O 0.335 -2.745 -0.386", "O -1.690 -0.740 -0.742", "F -2.088 -3.064 -0.104", "O -1.244 -1.844 1.865", "O -0.627 1.457 1.757", "O -0.813 3.193 -0.382", "O -0.532 1.161 -1.972", "H 2.900 0.705 1.945", "H 2.208 -2.505 0.124", "H 2.650 0.348 -1.917", "H 0.107 -3.613 -0.751", "H -2.509 -1.047 -1.162", "H -1.630 3.704 -0.508", "H -1.966 -2.425 2.146", "H -1.060 0.410 -1.502", "H -0.768 2.145 1.063", "H -1.505 1.261 2.123", "H -0.091 3.843 -0.418", "H -0.082 0.317 1.111", "H -0.641 1.998 -1.401", "H 0.428 0.878 -1.896"], "saddle 4": ["O 1.854 2.349 0.463", "Si 0.774 1.368 1.178", "O 0.026 2.291 2.280", "O 1.480 0.015 1.797", "O -0.312 0.758 0.093", "Si -2.233 -0.179 0.468", "O -2.820 0.956 -0.554", "O -1.841 0.230 2.014", "F -3.676 -0.921 0.752", "O 1.047 -2.107 0.281", "O -1.442 -1.492 -0.183", "O 2.237 -1.415 -1.824", "O 0.408 0.556 -2.416", "H 2.606 1.975 -0.021", "H -0.808 1.894 2.596", "H 2.168 0.073 2.479", "H -2.209 1.639 -0.867", "H -2.476 -0.033 2.698", "H 1.306 -1.401 0.945", "H 1.565 -1.878 -0.602", "H 2.284 -2.098 -2.512", "H -1.995 -2.281 -0.308", "H -0.326 0.258 -2.978", "H 1.640 -0.713 -2.176", "H 0.066 -1.933 0.087", "H -0.039 0.699 -0.876", "H 0.715 1.389 -2.812"], "the products' complex": ["O 1.583 -2.458 2.538", "Si 0.734 -1.642 1.412", "O 1.389 -2.124 0.006", "O -0.886 -1.946 1.513", "O 0.773 -0.016 1.600", "Si -2.235 1.182 0.160", "O -2.159 -0.376 -0.300", "O -1.643 2.126 -1.046", "F -3.764 1.610 0.374", "O 0.755 1.374 -1.968", "O -1.451 1.476 1.535", "O 2.422 1.446 0.023", "O -0.062 -1.050 -2.079", "H 1.416 -2.286 3.477", "H -0.947 -0.930 -1.667", "H -1.185 -2.864 1.613", "H -1.876 -1.042 0.376", "H -2.196 2.356 -1.811", "H -0.094 1.792 -1.641", "H 1.435 1.429 -1.210", "H 0.515 0.382 -2.100", "H 0.942 -1.824 -0.820", "H -0.609 0.970 1.684", "H 3.286 1.047 -0.176", "H 2.616 2.343 0.345", "H 1.445 0.509 1.095", "H -0.206 -1.486 -2.934"], "saddle 5": ["O -1.888 -1.839 -0.324", "Si -0.351 -2.176 -0.778", "O -0.134 -2.367 -2.372", "O 0.122 -3.504 0.022", "O 0.494 -0.846 -0.228", "Si 0.698 0.942 -0.924", "O 2.313 0.705 -0.686", "O -0.093 0.365 -2.261", "F 0.849 2.511 -1.498", "O -2.005 0.164 1.447", "O 1.687 -1.050 1.983", "O -0.791 3.927 0.878", "O -0.241 1.426 0.392", "H -2.627 -2.425 -0.553", "H -0.113 -1.511 -2.845", "H 0.950 -3.950 -0.214", "H 2.863 1.479 -0.880", "H -0.261 1.013 -2.961", "H -2.119 -0.645 0.876", "H 0.991 -0.960 0.683", "H -1.745 -0.147 2.331", "H 2.564 -1.456 1.889", "H 1.211 -1.617 2.613", "H -0.408 2.414 0.534", "H -0.469 4.548 0.205", "H -1.116 0.775 0.961", "H -0.381 4.225 1.707"], "intermediate 4": ["O -1.614 1.475 2.677", "Si -0.249 1.518 1.797", "O 0.879 0.609 2.522", "O 0.231 3.055 1.604", "O -0.599 0.824 0.298", "Si 0.422 0.703 -1.267", "O 1.439 1.800 -0.568", "O -0.950 1.107 -2.083", "F 1.358 0.471 -2.635", "O 1.869 -2.671 -2.215", "O -2.782 -0.397 0.086", "O 0.387 -1.924 1.513", "O 0.641 -0.957 -0.857", "H -2.363 2.045 2.444", "H 0.825 -0.357 2.346", "H 0.874 3.169 0.879", "H 2.246 2.009 -1.061", "H -0.869 1.086 -3.049", "H 1.395 -2.897 -3.033", "H 1.164 -1.632 -1.463", "H 2.746 -2.370 -2.505", "H -2.972 -0.922 0.881", "H -1.527 0.339 0.224", "H -0.493 -2.267 1.742", "H 1.002 -2.662 1.660", "H -3.540 0.203 -0.010", "H 0.483 -1.356 0.070"], "saddle 6": ["O -0.138 -3.529 0.145", "Si -0.602 -2.169 -0.607", "O -2.015 -1.688 0.070", "O -0.647 -2.394 -2.210", "O 0.422 -0.905 -0.250", "Si 0.778 0.853 -1.143", "O 2.372 0.459 -1.127", "O -0.254 0.293 -2.307", "F 1.047 2.343 -1.824", "O -1.710 0.539 1.553", "O -0.011 4.035 0.746", "O 1.489 -0.934 2.048", "O 0.080 1.497 0.251", "H 0.605 -4.047 -0.202", "H -2.804 -2.252 0.052", "H -0.588 -1.546 -2.699", "H 2.608 -0.433 -0.835", "H -0.426 0.900 -3.043", "H -1.959 -0.316 1.108", "H 0.857 -0.940 0.691", "H -1.405 0.309 2.448", "H 0.859 4.466 0.722", "H -0.551 4.530 0.109", "H 0.078 2.506 0.380", "H 0.818 -0.791 2.736", "H -0.796 1.004 0.923", "H 1.897 -1.788 2.265"]}, "run_times": ["search by a learned potential (OrbMol-v2) plus a model of solvation (27 atoms): 696 s on 32 vCPUs (AMD EPYC).", "convergence of saddles, with the descents to their ends, by B3LYP-D4 in C-PCM water, in PySCF, 8 runs (27 atoms): 609 to 1,078 s each on 8 vCPUs (AMD EPYC).", "relaxation of the lowest candidates by B3LYP-D4 in C-PCM water, in PySCF, 8 runs (14 to 27 atoms): 36 to 695 s each on 8 vCPUs (AMD EPYC, Intel Xeon).", "vibrations by B3LYP-D4 in C-PCM water, in PySCF, 12 runs (27 atoms): 460 to 735 s each on 32 vCPUs (AMD EPYC, Intel Xeon).", "search by a learned potential (OrbMol-v2) plus a model of solvation, 2 runs (13 to 14 atoms): 110 to 310 s each on 16 vCPUs (AMD EPYC, Intel Xeon).", "vibrations by B3LYP-D4 in C-PCM water, in PySCF (14 atoms): 184 s on 16 vCPUs (AMD EPYC).", "relaxation of the lowest candidates by B3LYP-D4 in C-PCM water, in PySCF, 4 runs (3 to 13 atoms): 17 to 107 s each on 4 vCPUs (AMD EPYC).", "vibrations by B3LYP-D4 in C-PCM water, in PySCF, 4 runs (3 to 13 atoms): 7 to 149 s each on 4 vCPUs (AMD EPYC, Intel Xeon).", "search by a learned potential (OrbMol-v2) plus a model of solvation, 3 runs (3 to 9 atoms): 10 to 208 s each on 4 vCPUs (AMD EPYC).", "def2-TZVPD single points in PySCF, in four functionals in SMD water, and in ωB97M-V also in C-PCM and a vacuum, 12 runs (27 atoms): 430 to 799 s each on 8 vCPUs (AMD EPYC, Intel Xeon).", "def2-TZVPD single points in PySCF, in four functionals in SMD water, and in ωB97M-V also in C-PCM and a vacuum, 5 runs (3 to 14 atoms): 18 to 247 s each on 4 vCPUs (AMD EPYC, Intel Xeon)."]}